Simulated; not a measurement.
{"formula": "AgNi2VSe4", "space_group": "P-42m", "property": "orbital make-up of the electronic states", "method": {"name": "r²SCAN, with Löwdin's projections of the states", "program": "our DFT code", "known_error": "In our tests on 61 crystals, our DFT code and VASP agreed within 0.05 eV on a centre and 1 point on a share nine times in ten, but another choice of orbitals often changes a share by 10 to 60% of itself, and typically moves a centre by 0.1 eV, or by 0.3 for an early metal's d and 0.7 for a metal's p."}, "notes": ["Our DFT code projects the states on free atoms' orbitals, made orthogonal by Löwdin's method, and our own script averages over energy, so counts and shares are approximate.", "A shell's centre is the mean energy of the middle 80% of its filled states, over all its element's atoms, and its marks are the means around their 10% and 90% points. Its count includes its share of the bonds, so a formally empty shell has one too.", "Energies are from the Fermi level, and states are counted down to −12 eV, or −17 for V 3d and Se 4p. A shell may have gaps between its marks, so its centre is a mean and needn't be a level. Weight in a distant band can pull a mark far out, and the centre too.", "Densities of states are of both spins, and are converged to about 5%, except beside narrow peaks and in dips. Those at the Fermi level are averaged over about 0.1 eV, so beside a steep edge they take in its tail.", "The rest of the states lies in shells that aren't named, such as most elements' outer s, or in no orbital, as between the atoms. Most metals' empty p shells aren't projected on, so their neighbours' counts and shares take in part of that weight.", "These states are calculated without spin–orbit coupling, which would split Se 4p.", "The remaining notes are on the crystal's structure and ground state.", "Without a U, r²SCAN can turn an insulating sulfide or selenide with moments into a metal, as r²SCAN did GaV₄S₈ in our tests, though most such metals had no gap in HSE06 either.", "r²SCAN can give a metal moments that are too large, or that the real one lacks, and can choose the wrong order."], "values": {"filled_shells": {"Ag 4d": {"electrons_per_atom": 9.8, "centre_eV": -4.55, "lower_mark_eV": -5.6, "upper_mark_eV": -2.8}, "Ni 3d": {"electrons_per_atom": 8.7, "centre_eV": -2.04, "lower_mark_eV": -4.2, "upper_mark_eV": -0.7}, "V 3d": {"electrons_per_atom": 4.0, "centre_eV": -2.5, "lower_mark_eV": -5.9, "upper_mark_eV": -0.7}, "Se 4p": {"electrons_per_atom": 4.5, "centre_eV": -3.89, "lower_mark_eV": -5.6, "upper_mark_eV": -1.4}}, "states_at_the_fermi_level_per_eV_per_atom": 0.43, "mean_states_per_eV_per_atom_in_ranges_from_the_fermi_level": {"−1.5 to 0 eV": 0.87, "−0.3 to 0 eV": 0.38, "0 to 0.3 eV": 0.72, "0 to 1.5 eV": 0.53}, "shares_at_the_fermi_level_percent": {"Ni 3d": 57, "Se 4p": 23, "V 3d": 15, "Ag 4d": 1, "the rest": 4}, "states_at_the_fermi_level_per_eV_per_atom_of_its_element": {"Ag 4d": 0.036, "Ni 3d": 0.97, "V 3d": 0.5, "Se 4p": 0.2}}, "structure": {"cell": {"a": 5.559, "c": 5.961}, "sites": [["Ag", "1a", 0, 0, 0], ["Ni", "2f", 0.5, 0, 0.5], ["V", "1c", 0, 0, 0.5], ["Se", "4n", 0.2532, 0.2532, 0.289]], "relaxed_in": "r²SCAN", "starting_structure": "a calculated one from the Open Quantum Materials Database"}, "ground_state": {"method": "r²SCAN", "program": "our DFT code", "energy_above_hull_meV_per_atom": 32, "magnetic_order": "antiferromagnetic"}, "notes_on_the_results": {"notes": ["Within 1.5 eV of the Fermi level the density of states, per eV and atom and averaged over about 0.1 eV, is highest (1.51) at +1.45 eV. Unaveraged, it is under 0.002, as in a gap or a very light band, from about +0.48 to +0.78 eV."]}, "run_times": {"this_property": ["Our DFT code, r²SCAN single point with density of states (16 atoms, 147 k-points, 864-point k-mesh for the density of states, spin-polarised): 2.2 min on 16 vCPUs (AMD EPYC)."]}}